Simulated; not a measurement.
{"series": "Permittivity and gap: rutile TiO₂ with 1 M for Ti in 8 formula units, as a (110) film clamped to the lattice of SnO₂", "what_changes": "M", "about": "These values are gathered from the members' own records, and the series may have further members that aren't given here. A pair of members is compared in the methods that have both. The methods disagree on it if two put it in opposite orders, each by more than any stated margin, and it's otherwise too close to tell if one is within that margin. Signs are counted likewise. A percentage is null where the mean size is within the margin. Agreement between methods doesn't show that they're right.", "quantities": [{"quantity": "1000 over the static permittivity normal to the film", "methods_and_checks": ["DFT in VASP at 0 K, in small ordered cells, from structures that the learned potential PET-MAD proposed. Each functional has its own relaxations. A ferroelectric cell's permittivity is that of one frozen domain. So a dopant or strain that makes it more polar can lower it here, and yet raise it at room temperature, by bringing the Curie point nearer. No such permittivity has a check against measurements. Of the checks against measurements that bear on such cells, r²SCAN+rVV10 passed 1 and missed 4, as the members' records say. It missed the check of changes with doping and alloying. A doped cell is one arrangement in one shape of cell, either of which can decide the sign of a change. Undoped rutile TiO₂ is much too soft here. Its permittivity in r²SCAN+rVV10 is about 270 along a and 440 along c, against a measured 90 and 167 at room temperature, and 115 and 251 at 4 K (Samara and Peercy). So it probably turns polar too readily with strain or dopants. In PBEsol even the stress-free crystal distorts, by its vibration at (½, ½, ¼), which the real one doesn't."], "agreement": {"margin": 0.4, "all methods": {"on_each_pair's_order": {"agree": 7, "disagree": 2, "too_close_to_tell": 1}}, "LDA against r²SCAN+rVV10": {"on_each_pair's_order": {"agree": 9, "disagree": 0, "too_close_to_tell": 1}, "mean_difference": 1.32, "mean_absolute_difference_as_percent_of_the_mean_size": 11.0}}}, {"quantity": "1000 over the mean static permittivity", "methods_and_checks": ["DFT in VASP at 0 K, in small ordered cells, from structures that the learned potential PET-MAD proposed. Each functional has its own relaxations. A ferroelectric cell's permittivity is that of one frozen domain. So a dopant or strain that makes it more polar can lower it here, and yet raise it at room temperature, by bringing the Curie point nearer. No such permittivity has a check against measurements. Of the checks against measurements that bear on such cells, r²SCAN+rVV10 passed 1 and missed 4, as the members' records say. It missed the check of changes with doping and alloying. A doped cell is one arrangement in one shape of cell, either of which can decide the sign of a change. Undoped rutile TiO₂ is much too soft here. Its permittivity in r²SCAN+rVV10 is about 270 along a and 440 along c, against a measured 90 and 167 at room temperature, and 115 and 251 at 4 K (Samara and Peercy). So it probably turns polar too readily with strain or dopants. In PBEsol even the stress-free crystal distorts, by its vibration at (½, ½, ¼), which the real one doesn't."], "agreement": {"margin": 0.4, "all methods": {"on_each_pair's_order": {"agree": 6, "disagree": 1, "too_close_to_tell": 3}}, "LDA against r²SCAN+rVV10": {"on_each_pair's_order": {"agree": 7, "disagree": 0, "too_close_to_tell": 3}, "mean_difference": -1.02, "mean_absolute_difference_as_percent_of_the_mean_size": 10.3}}}, {"quantity": "the permittivity between fields of ±1 MV/cm normal to the film", "methods_and_checks": ["DFT in VASP at 0 K, in small ordered cells, from structures that the learned potential PET-MAD proposed. Each functional has its own relaxations. Of the checks against measurements that bear on such cells, r²SCAN+rVV10 passed none and missed 1, as the members' records say. A doped cell is one arrangement in one shape of cell, either of which can decide the sign of a change."], "agreement": {"margin": 2.4, "all methods": {"on_each_pair's_order": {"agree": 9, "disagree": 0, "too_close_to_tell": 1}}, "LDA against r²SCAN+rVV10": {"on_each_pair's_order": {"agree": 9, "disagree": 0, "too_close_to_tell": 1}, "mean_difference": -6.14, "mean_absolute_difference_as_percent_of_the_mean_size": 8.9}}}, {"quantity": "the gap, in eV", "methods_and_checks": ["DFT in VASP at 0 K, in small ordered cells, from structures that the learned potential PET-MAD proposed. Each functional has its own relaxations, but for the hybrids and any G₀W₀, which are on the r²SCAN+rVV10 structures. Of the checks against measurements that bear on such cells, HSE06 passed 1 and missed none, as the members' records say. A doped cell is one arrangement in one shape of cell, either of which can decide the sign of a change."], "agreement": {"margin": 0.02, "all methods": {"on_each_pair's_order": {"agree": 8, "disagree": 0, "too_close_to_tell": 2}}, "LDA against r²SCAN+rVV10": {"on_each_pair's_order": {"agree": 9, "disagree": 0, "too_close_to_tell": 1}, "mean_difference": -0.374, "mean_absolute_difference_as_percent_of_the_mean_size": 15.1}, "HSE06 against r²SCAN+rVV10": {"on_each_pair's_order": {"agree": 9, "disagree": 0, "too_close_to_tell": 1}, "mean_difference": 1.22, "mean_absolute_difference_as_percent_of_the_mean_size": 49.3}, "dielectric-dependent hybrid against r²SCAN+rVV10": {"on_each_pair's_order": {"agree": 9, "disagree": 0, "too_close_to_tell": 1}, "mean_difference": 1.05, "mean_absolute_difference_as_percent_of_the_mean_size": 42.4}}}]}